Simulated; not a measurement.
{"formula": "Na3TlBr6", "space_group": "P2_1/c", "property": "phonon spectrum", "method": {"name": "harmonic phonons by finite displacements in r²SCAN+rVV10", "program": "The DFT code for the forces and phonopy 4.13 for the interpolation, with our own scripts for the force constants and sums", "known_error": "In our tests of r²SCAN on insulators without moments, the highest optical frequency at Γ, without any longitudinal shift, was typically 1.3% from the measured one (91 crystals) and the entropy at 298 K 1.2% (62), with nine in ten within about 6 and 4%, but one soft polar mode was 30% too low."}, "notes": ["The force constants are from frozen waves at 8 distinct wavevectors, on a superlattice that is at least 14 Å across.", "The LO–TO splitting is from Born charges and ε∞ found by perturbation theory with r²SCAN.", "The optical frequencies at Γ are without the shift of the longitudinal modes.", "The sums over the modes are given whether or not the crystal survives to each temperature, and leave out anharmonicity and thermal expansion.", "An instability between the calculated wavevectors could be missed, as could a weak one to a uniform strain.", "The Debye temperature is that of a Debye spectrum with the same mean frequency, and can lie far from the usual one, which rests on the sound waves.", "The dispersion's lines are in the reciprocal axes of the conventional cell, and run from Γ up to the wave that doubles the primitive cell. A point with * is interpolated, which is least sure for the lowest branches, and can make a real mode imaginary. At ζ = 0 the longitudinal modes have their shift for that direction.", "Wavevectors q are in the reciprocal axes of the conventional cell.", "The vibrations are calculated without spin–orbit coupling, which can shift them with such heavy atoms.", "The remaining notes are on the crystal's structure and ground state.", "The gap of a halide in r²SCAN+rVV10 is typically 25 to 35% too narrow, by our tests."], "caution": "The crystal's structure or ground state is in some doubt; see the notes after the results.", "values": {"has_imaginary_modes": false, "highest_frequency_cm-1": 213, "optical_frequencies_at_gamma_cm-1": [20, 23, 38, 40, 41, 42, 50, 53, 57, 59, 59, 62, 62, 63, 64, 66, 67, 72, 73, 73, 76, 77, 79, 84, 87, 91, 94, 94, 97, 98, 102, 109, 111, 113, 120, 120, 125, 129, 131, 132, 144, 144, 144, 149, 149, 153, 153, 157, 158, 160, 163, 168, 173, 184, 185, 188, 189], "highest_longitudinal_frequency_at_gamma_cm-1": 213, "frequencies_at_zone_boundary_cm-1": {"q = (0, 0, 1/2)": [18, 18, 20, 20, 33, 33, 40, 40, 46, 46, 56, 56, 57, 57, 60, 60, 63, 63, 68, 68, 76, 76, 76, 76, 82, 82, 87, 87, 88, 88, 101, 101, 105, 105, 111, 111, 120, 120, 121, 121, 126, 126, 132, 132, 148, 148, 152, 152, 158, 158, 160, 160, 169, 169, 170, 170, 184, 184, 189, 189], "q = (0, 1/2, 0)": [22, 22, 28, 28, 33, 33, 39, 39, 45, 45, 49, 49, 55, 55, 61, 61, 64, 64, 67, 67, 75, 75, 80, 80, 84, 84, 88, 88, 94, 94, 99, 99, 101, 101, 110, 110, 121, 121, 123, 123, 126, 126, 134, 134, 144, 144, 145, 145, 155, 155, 156, 156, 165, 165, 176, 176, 181, 181, 203, 203], "q = (1/2, 0, 0)": [22, 27, 32, 33, 33, 36, 38, 39, 40, 43, 49, 50, 53, 54, 60, 66, 66, 66, 70, 72, 74, 76, 78, 81, 82, 84, 85, 87, 88, 91, 97, 101, 101, 109, 112, 113, 114, 116, 122, 122, 127, 127, 134, 135, 143, 144, 147, 150, 150, 151, 157, 157, 165, 166, 175, 176, 181, 182, 198, 198], "q = (1/2, 0, 1/2)": [22, 22, 31, 31, 33, 33, 37, 37, 45, 45, 50, 50, 51, 51, 60, 60, 68, 68, 70, 70, 76, 76, 78, 78, 82, 82, 87, 87, 91, 91, 99, 99, 101, 101, 113, 113, 117, 117, 124, 124, 130, 130, 136, 136, 144, 144, 145, 145, 151, 151, 155, 155, 168, 168, 175, 175, 182, 182, 199, 199], "q = (1/2, 1/2, 1/2)": [22, 22, 26, 26, 32, 32, 39, 39, 46, 46, 52, 52, 54, 54, 58, 58, 61, 61, 67, 67, 71, 71, 75, 75, 79, 79, 87, 87, 92, 92, 100, 100, 107, 107, 112, 112, 116, 116, 122, 122, 136, 136, 136, 136, 143, 143, 153, 153, 153, 153, 159, 159, 169, 169, 171, 171, 184, 184, 189, 189], "q = (0, 1/2, 1/2)": [27, 27, 27, 27, 33, 33, 41, 41, 46, 46, 50, 50, 54, 54, 65, 65, 65, 65, 68, 68, 77, 77, 80, 80, 86, 86, 88, 88, 97, 97, 99, 99, 102, 102, 108, 108, 118, 118, 122, 122, 125, 125, 131, 131, 140, 140, 147, 147, 154, 154, 158, 158, 164, 164, 180, 180, 180, 180, 201, 201], "q = (1/2, 1/2, 0)": [28, 28, 34, 34, 35, 35, 37, 37, 45, 45, 47, 47, 53, 53, 58, 58, 64, 64, 66, 66, 68, 68, 77, 77, 84, 84, 91, 91, 93, 93, 97, 97, 106, 106, 114, 114, 116, 116, 125, 125, 129, 129, 132, 132, 142, 142, 151, 151, 154, 154, 164, 164, 168, 168, 173, 173, 184, 184, 189, 189]}, "dispersion_cm-1": {"(ζ, 0, 0)": {"ζ = 0": [0, 0, 0, 20, 25, 38, 40, 41, 42, 51, 53, 57, 59, 59, 62, 62, 63, 64, 67, 69, 72, 73, 73, 76, 77, 79, 87, 87, 91, 94, 94, 98, 102, 104, 109, 111, 113, 120, 120, 129, 129, 132, 133, 144, 144, 147, 149, 150, 153, 157, 158, 159, 163, 168, 169, 174, 185, 187, 188, 202], "ζ = 1/4*": [20, 20, 26, 27, 33, 34, 36, 40, 44, 46, 49, 50, 56, 58, 59, 63, 64, 67, 68, 71, 72, 73, 76, 77, 80, 84, 87, 88, 91, 93, 96, 101, 102, 106, 109, 110, 114, 121, 124, 124, 126, 129, 135, 137, 145, 146, 147, 150, 154, 154, 155, 156, 165, 170, 172, 173, 183, 184, 193, 201], "ζ = 1/2": [22, 27, 32, 33, 33, 36, 38, 39, 40, 43, 49, 50, 53, 54, 60, 66, 66, 66, 70, 72, 74, 76, 78, 81, 82, 84, 85, 87, 88, 91, 97, 101, 101, 109, 112, 113, 114, 116, 122, 122, 127, 127, 134, 135, 143, 144, 147, 150, 150, 151, 157, 157, 165, 166, 175, 176, 181, 182, 198, 198]}, "(0, ζ, 0)": {"ζ = 0": [0, 0, 0, 21, 23, 38, 40, 41, 43, 50, 56, 57, 59, 59, 62, 63, 64, 64, 66, 67, 72, 73, 74, 76, 77, 79, 84, 87, 91, 94, 94, 97, 98, 102, 109, 111, 113, 120, 121, 125, 129, 131, 135, 144, 144, 146, 149, 153, 153, 156, 157, 158, 159, 165, 173, 175, 184, 187, 189, 213], "ζ = 1/4*": [14, 18, 23, 28, 31, 32, 41, 42, 43, 44, 50, 53, 56, 57, 58, 62, 64, 66, 66, 68, 72, 75, 77, 80, 80, 82, 85, 91, 92, 95, 96, 98, 100, 103, 109, 111, 117, 120, 121, 122, 129, 131, 135, 135, 144, 144, 149, 150, 152, 154, 155, 160, 160, 166, 175, 175, 183, 184, 194, 210], "ζ = 1/2": [22, 22, 28, 28, 33, 33, 39, 39, 45, 45, 49, 49, 55, 55, 61, 61, 64, 64, 67, 67, 75, 75, 80, 80, 84, 84, 88, 88, 94, 94, 99, 99, 101, 101, 110, 110, 121, 121, 123, 123, 126, 126, 134, 134, 144, 144, 145, 145, 155, 155, 156, 156, 165, 165, 176, 176, 181, 181, 203, 203]}, "(0, 0, ζ)": {"ζ = 0": [0, 0, 0, 20, 29, 38, 40, 41, 42, 53, 53, 57, 59, 60, 62, 63, 64, 64, 66, 67, 72, 73, 75, 76, 77, 79, 84, 87, 91, 94, 94, 98, 102, 109, 111, 113, 119, 120, 120, 125, 129, 131, 132, 144, 144, 149, 149, 153, 153, 157, 158, 159, 163, 168, 173, 177, 184, 185, 188, 191], "ζ = 1/4*": [9, 11, 21, 21, 27, 34, 39, 40, 48, 49, 53, 55, 60, 60, 61, 62, 62, 63, 68, 69, 72, 73, 75, 78, 80, 82, 85, 85, 90, 92, 98, 100, 102, 109, 111, 112, 119, 120, 120, 125, 127, 129, 131, 137, 148, 148, 150, 153, 155, 157, 159, 161, 165, 167, 172, 175, 184, 185, 188, 190], "ζ = 1/2": [18, 18, 20, 20, 33, 33, 40, 40, 46, 46, 56, 56, 57, 57, 60, 60, 63, 63, 68, 68, 76, 76, 76, 76, 82, 82, 87, 87, 88, 88, 101, 101, 105, 105, 111, 111, 120, 120, 121, 121, 126, 126, 132, 132, 148, 148, 152, 152, 158, 158, 160, 160, 169, 169, 170, 170, 184, 184, 189, 189]}}, "density_of_states": {"bin_width_cm-1": 20, "percent_of_modes": [1, 11, 13, 15, 12, 10, 11, 13, 7, 6, 1]}, "mean_frequency_cm-1": 101, "mean_frequency_by_element_cm-1": {"Na": 128, "Tl": 83, "Br": 90}, "debye_temperature_of_the_mean_frequency_K": 193, "widest_gap_cm-1": 0, "zero_point_energy_meV_per_atom": 18.7, "vibrational_free_energy_meV_per_atom": {"50 K": 17, "100 K": 8, "200 K": -23, "298 K": -66, "600 K": -243, "1000 K": -538}, "vibrational_entropy_J_per_K_mol_atoms": {"50 K": 9.8, "100 K": 21.8, "200 K": 37.4, "298 K": 47.0, "600 K": 64.2, "1000 K": 76.9}, "isochoric_heat_capacity_J_per_K_mol_atoms": {"50 K": 13.6, "100 K": 20.5, "200 K": 23.7, "298 K": 24.4, "600 K": 24.8, "1000 K": 24.9}, "isochoric_specific_heat_at_298_K_J_per_g_K": 0.323, "mean_on_site_force_constant_N_per_m": {"Na": 25, "Tl": 117, "Br": 47}, "rms_displacement_along_one_axis_at_298_K_Å": {"Na": 0.212, "Tl": 0.142, "Br": 0.177}, "rms_displacement_along_one_axis_at_0_K_Å": {"Na": 0.085, "Tl": 0.04, "Br": 0.057}, "rms_displacement_by_axis_at_298_K_Å": {"Na": {"a": 0.203, "b": 0.172, "c": 0.241}, "Tl": {"a": 0.147, "b": 0.135, "c": 0.149}, "Br": {"a": 0.176, "b": 0.167, "c": 0.184}}}, "structure": {"cell": {"a": 7.007, "b": 7.637, "c": 12.585, "beta": 122.99}, "sites": [["Na", "2a", 0, 0, 0], ["Na", "4e", 0.2027, 0.1012, 0.7439], ["Tl", "2d", 0.5, 0, 0.5], ["Br", "4e", 0.1092, 0.1766, 0.4295], ["Br", "4e", 0.2576, 0.6892, 0.4235], ["Br", "4e", 0.4108, 0.0564, 0.2588]], "relaxed_in": "r²SCAN+rVV10", "starting_structure": "a calculated one from the Alexandria database"}, "ground_state": {"method": "r²SCAN+rVV10", "program": "dft", "energy_above_hull_meV_per_atom": 21, "magnetic_order": "none"}, "notes_on_the_results": {"notes": ["The zone's boundary is listed only where a wave doubles the cell. The softest mode there has 63% of its kinetic energy on Br and 28% on Tl, and moves the atoms mostly along a.", "The spectrum has no gap wider than 6 cm⁻¹.", "The remaining notes are on the crystal's structure and ground state.", "Learned potentials relaxed some other structures of this formula and put them higher, and DFT didn't calculate them, so one may still be lower."]}, "run_times": {"this_property": ["r²SCAN+rVV10 single point, 146 runs: from 9 s (20 atoms, 64 k-points) to 2.1 min (40 atoms, 32 k-points) on 16 vCPUs, summing to 67 min.", "r²SCAN DFPT permittivity and Born charges with their ground state (20 atoms, 36 k-points, further k-points of its own for the field's response): 15 s on 16 vCPUs (AMD EPYC).", "phonopy, phonon spectrum and thermal properties from given force constants (20 atoms): 5 s on 4 vCPUs (AMD EPYC).", "phonopy, phonon density of states from given force constants (20 atoms): 3 s on 4 vCPUs (AMD EPYC).", "phonopy, phonon dispersion from given force constants (20 atoms): 2 s on 4 vCPUs (AMD EPYC).", "Together these used 18 vCPU-hours."]}}